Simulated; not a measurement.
{"formula": "SnGe2O6", "space_group": "C2/c", "property": "Bader charges", "method": {"name": "r²SCAN, with Bader's analysis of the density", "program": "our DFT code", "known_error": "In our tests on over 100 crystals, our DFT code's and VASP's mean charges of an element differed by 0.01 e in the median, and by about 0.3 e at most, in perchlorates, where our DFT code's match a calculation with all the electrons."}, "notes": ["A Bader charge is not an oxidation state: in a salt it's usually smaller, and in an alloy it also counts how the atoms share the space.", "Our own script averages the atoms' charges, and gives any maximum of the density on a bond between two like atoms of a non-metal or metalloid to those atoms.", "The values leave out spin–orbit coupling.", "The remaining notes are on the crystal's structure and ground state.", "The gap in r²SCAN is typically 20 to 30% too narrow, by our tests."], "structure": {"cell": {"a": 9.997, "b": 9.059, "c": 5.605, "beta": 109.52}, "sites": [["Sn", "4e", 0, 0.1014, 0.25], ["Ge", "8f", 0.1981, 0.4127, 0.2431], ["O", "8f", 0.1124, 0.0701, 0.6366], ["O", "8f", 0.1307, 0.4911, 0.4616], ["O", "8f", 0.1508, 0.2291, 0.2041]], "relaxed_in": "r²SCAN", "starting_structure": "a calculated one from the Alexandria database"}, "values": {"mean_charges_e": {"Sn": 2.64, "Ge": 2.55, "O": -1.29}, "mean_basin_volumes_Å3": {"Sn": 10.2, "Ge": 7.4, "O": 15.5}}, "ground_state": {"method": "r²SCAN", "program": "our DFT code", "energy_above_hull_meV_per_atom": 78, "magnetic_order": "none"}, "notes_on_the_results": {"notes": ["The remaining notes are on the crystal's structure and ground state.", "The crystal's relaxation began in space group P2_1/c with 36 atoms in the primitive cell, and ended within 0.03 Å of the higher symmetry of space group C2/c."]}, "run_times": {"this_property": ["Our DFT code, r²SCAN single point with Bader charges (18 atoms, 168 k-points): 11 s on 16 vCPUs (AMD EPYC)."]}}